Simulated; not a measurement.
{"formula": "GeNb(PO4)3", "space_group": "R3c", "property": "dielectric response", "method": {"name": "r²SCAN perturbation theory, at 0 K", "program": "dft"}, "notes": ["The indices and the reflectance, at normal incidence, hold well below the gap and above the vibrations, and the polarisability is by Clausius and Mossotti's relation. A single permittivity is a mean over directions, and the single index and the reflectance follow from the mean electronic permittivity. The principal indices are listed lowest first, and the birefringence is their spread.", "Tensors have x along a and y in the plane of a and b, and a Born tensor is that of the atom at its site's listed position, with a row for each direction of the field. An element's sites are numbered in the structure's order.", "The listed frequencies are harmonic, at Γ and transverse, with each degenerate set given once, and a negative one is imaginary. Stability away from Γ wasn't calculated.", "The remaining notes are on the crystal's structure and ground state.", "In a wide-gap oxide of Ti, V, Nb, Ta, Mo or W, the gap in r²SCAN is typically 0 to 15% below the measured edge of absorption, by our tests."], "structure": {"cell": {"a": 8.474, "c": 21.699}, "sites": [["Ge", "6a", 0, 0, -0.0007], ["Nb", "6a", 0, 0, 0.2169], ["P", "18b", 0.0231, 0.2924, 0.104], ["O", "18b", 0.0166, 0.2045, 0.7625], ["O", "18b", 0.0523, 0.2049, 0.0472], ["O", "18b", 0.1606, 0.4732, 0.828], ["O", "18b", 0.193, 0.4747, 0.1131]], "relaxed_in": "r²SCAN", "starting_structure": "a calculated one from the Materials Project"}, "values": {"static_permittivity": null, "electronic_permittivity": 3.11, "ionic_permittivity": null, "refractive_index": 1.76, "principal_refractive_indices": [1.737, 1.776, 1.776], "birefringence": 0.038, "reflectance_below_the_gap": 0.076, "electronic_polarisability_Å3_per_formula_unit": 22.2, "static_permittivity_tensor": null, "electronic_permittivity_tensor": [[3.15, 0, 0], [0, 3.15, 0], [0, 0, 3.02]], "born_charges_e": [{"site": "Ge", "mean": 4.67, "tensor": [[4.71, -0.51, 0], [0.51, 4.71, 0], [0, 0, 4.58]]}, {"site": "Nb", "mean": 6.97, "tensor": [[7.09, -0.27, 0], [0.27, 7.09, 0], [0, 0, 6.75]]}, {"site": "P", "mean": 4.43, "tensor": [[4.76, -0.57, 0.7], [-0.31, 4.35, -0.4], [1.32, -0.02, 4.19]]}, {"site": "O1", "mean": -2.37, "tensor": [[-1.46, 1.05, 0.42], [1.31, -3.99, -1.23], [0.81, -1.71, -1.67]]}, {"site": "O2", "mean": -1.81, "tensor": [[-1.53, 0.56, 0.51], [0.42, -1.76, -0.73], [0.35, -0.68, -2.15]]}, {"site": "O3", "mean": -2.23, "tensor": [[-1.48, -0.66, -0.83], [-0.92, -2.48, -1.76], [-0.8, -1.42, -2.73]]}, {"site": "O4", "mean": -1.9, "tensor": [[-1.46, -0.68, -0.36], [-0.66, -2.82, -0.55], [-0.5, -0.77, -1.42]]}], "infrared_active_frequencies_cm-1": [1, 115, 119, 129, 154, 164, 178, 180, 195, 207, 218, 247, 271, 275, 280, 299, 317, 321, 324, 341, 366, 371, 394, 416, 425, 426, 450, 450, 527, 557, 558, 568, 599, 603, 629, 636, 668, 927, 937, 941, 1038, 1054, 1072, 1089, 1105, 1125, 1137, 1153, 1259], "permittivity_that_each_adds": null, "other_optical_frequencies_cm-1": [-41, 173, 192, 220, 267, 282, 324, 384, 449, 461, 564, 582, 676, 1044, 1121, 1224, 1289], "highest_polar_longitudinal_frequency_cm-1": 1278}, "ground_state": {"method": "r²SCAN", "program": "dft", "energy_above_hull_meV_per_atom": 1, "magnetic_order": "none"}, "notes_on_the_results": {"notes": ["The static permittivity is too unsure to count as a result. A vibration at Γ is imaginary, at 41i cm⁻¹, so in r²SCAN the crystal would distort, unless zero-point motion or heat holds it. The ions' response holds only at a minimum. Moving the atoms along the vibration at 41i cm⁻¹ would lower the space group to R3. As calculated, the static permittivity would be 747 in the plane of a and b and 9.01 along c, with a mean of 501.", "The lowest optical vibration's kinetic energy is 97% O, and the highest one's 67% O and 33% P.", "By site, the lowest vibration's kinetic energy is 32% O1, 32% O4, 18% O2 and 16% O3."], "on_the_method": {"known_error": "In our tests against measurements, in r²SCAN, electronic permittivities under 5, in transition metals' compounds, were typically 10% off (4 crystals)."}}, "run_times": {"this_property": ["r²SCAN DFPT Γ-point phonons, permittivity and Born charges with their ground state (34 atoms, 3×3×3 k-mesh, further k-points of its own for the field's response): 66 s on 16 vCPUs (AMD EPYC)."]}}